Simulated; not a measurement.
{"material": "amorphous SiO₂/largely crystalline HfO₂ with an oxide layer of Bi, at 3.6×10¹⁴ cations/cm²", "family": "thinner and thicker dipole layers between amorphous silica and largely crystalline hafnia", "design": {"dopant": "Bi", "codopant": null, "share": 50, "cations": 4}, "added_cations_1e14_per_cm2": {"Bi": 3.63}, "method": "Learned potentials made this structure. NEP89 quenched the two films, and PET-MAD relaxed them, and then, with every mass set to 25 u, melted the middle of the stack at 5000 K, held it at 3200 K for 4.5 ps, cooled it to 1400 K in 9 ps and then to 100 K, and relaxed it. r²SCAN at 500 eV (PAW, Γ point, dipole correction) then relaxed it for up to 12 steps, towards 0.12 eV/Å. Atoms tagged 0 stayed where the potentials put them, and those tagged 2 moved as one body. The undoped stacks' and crystalline oxides' values were calculated beforehand in the DFT code, with the same PAW files. A threshold shift is the vacuum step of a blank, which is the same stack with a layer of HfO₂, less this stack's. The blank's layer has as many cations as this one. What HSE06 adds to the blank is taken from a blank with eight. No cell was tested for whether bonds still join the silica to the hafnia.", "check_against_measurements": "At this dose the method failed its check. With La, Al and Y, mean shifts from the blank were 0.165 V off, where predicting no shift gives 0.166, though the three came out in the measured order. From the stack with no layer, which wasn't the check's zero, they were 0.05 V off. The measured values were interpolated or scaled from other doses, and the other elements and quantities are unchecked at this one. No measured shift was compared for Bi.", "limits": "There is no silicon channel, gate metal or fixed charge, and the layer was put at the interface by hand. The potentials have no explicit long-range electrostatics. PET-MAD's energies favour large dipoles more than r²SCAN's do, so it probably exaggerates differences between layers. The slab's free faces can set its gap. The melt's height is fixed by an assumed volume for each oxide, which the added thickness mostly repeats.", "note": "This is one small glass. Its step scatters from glass to glass by 0.6 to 1.2 V, depending on the layer, so only the mean of many is a prediction. A state's shares are as the DFT code divides it among the atoms, and another division would give other shares.", "zero_of_the_shifts": "The blank only adds HfO₂ to HfO₂, which should shift nothing, yet its vacuum step lies 0.21 ± 0.05 V from that of the stack with no layer, for an unknown cause. So the zero of these shifts is unsure by about that much, and those from the blank were mostly more negative than the measured ones.", "threshold_shift_of_all_cells_V": {"mean": -0.483, "standard_error": 0.069, "cells": 128, "mean_from_the_stack_with_no_layer": -0.269}, "r2SCAN": {"vacuum_step_hafnia_less_silica_eV": -0.574, "slab_gap_eV": 3.911, "highest_filled_state_shares": {"O": 0.95, "Si": 0.0, "Hf": 0.05, "Bi": 0.0}, "lowest_empty_state_shares": {"O": 0.44, "Si": 0.02, "Hf": 0.04, "Bi": 0.49}, "threshold_shift_V": -0.486, "largest_force_left_eV_per_angstrom": 0.531, "dopants": {"Bi": {"effective_coordination_number": 3.94, "oxygen_bond_angstrom": 2.205, "share_of_its_oxygens_on_Si": 0.5, "share_of_its_oxygens_on_Hf": 0.75}}, "Si_O_Si_bridges": 42, "oxygens_on_one_Si": 12, "O_O_bonds": 0}, "structure_from_the_learned_potentials": {"cell_angstrom": [10.5, 10.5, 28.0], "elements": "O O Si O O O O Si Si O O Si O O O Si O O Si Si Si O O Si O O O Si O O Si Si O O O O O Si Si O O O Si Si O O Si O O Si O O O O O O O O O Si O Si Si O O O O Si Si O O Si Hf O O O Hf Hf O O O Hf O Hf O Hf Hf O O Hf Hf O O O O Hf O O O O Hf Hf O Hf Hf O O O O O O O O O Hf Hf Hf Hf O O O O O Hf O O Hf O O O O Hf O O O Hf Hf O O O Hf O O O Bi Bi O O O O O Bi Bi O", "tags": "1000101110101100011011011111001100111011010100010001010111100101000010001122121211112122222221222112121221121122111212221221111111121222112212211111111111", "positions_angstrom": [[9.523, 2.96, 9.868], [0.514, 7.755, 7.997], [7.578, 5.099, 6.036], [5.448, 2.96, 7.39], [10.47, 7.846, 11.179], [6.96, 9.418, 5.819], [7.919, 7.024, 11.422], [8.634, 3.509, 11.093], [2.552, 0.617, 9.346], [1.35, 4.02, 5.451], [2.722, 8.444, 14.473], [0.034, 3.964, 6.436], [1.243, 1.527, 9.061], [5.541, 7.605, 12.381], [3.249, 5.728, 5.682], [6.077, 6.374, 8.29], [7.47, 6.648, 5.462], [9.515, 6.372, 9.351], [0.506, 2.417, 10.178], [3.808, 7.034, 6.446], [5.757, 3.809, 10.871], [7.286, 3.92, 10.301], [5.039, 7.69, 5.617], [6.88, 1.374, 11.939], [1.506, 5.939, 12.455], [7.37, 0.529, 10.644], [5.618, 2.351, 11.614], [6.316, 6.573, 11.442], [6.71, 7.757, 7.723], [0.316, 5.029, 7.627], [8.012, 0.019, 9.223], [1.782, 1.104, 12.244], [4.504, 6.445, 7.82], [2.979, 3.756, 7.523], [0.346, 1.482, 11.544], [1.4, 3.645, 10.657], [9.513, 4.437, 12.083], [4.164, 3.02, 8.347], [9.074, 7.583, 10.352], [3.115, 3.934, 17.089], [4.05, 3.232, 5.199], [1.65, 6.265, 9.813], [5.555, 2.891, 5.784], [1.276, 9.228, 14.408], [9.461, 0.794, 8.63], [3.743, 1.508, 8.755], [9.966, 0.881, 7.1], [8.5, 8.975, 9.613], [0.534, 10.145, 6.788], [2.902, 4.169, 5.932], [2.411, 9.718, 8.527], [5.986, 6.473, 9.868], [6.595, 4.036, 5.272], [5.807, 5.062, 11.936], [0.008, 2.388, 6.824], [8.136, 2.377, 12.225], [7.489, 9.428, 15.141], [2.634, 8.084, 11.416], [2.712, 0.5, 10.987], [0.559, 6.25, 8.638], [9.084, 4.483, 5.87], [6.895, 0.432, 14.892], [1.488, 8.949, 7.441], [4.648, 3.839, 9.694], [8.576, 0.774, 6.29], [6.12, 1.372, 5.608], [6.996, 5.216, 7.571], [7.029, 0.372, 6.545], [1.422, 7.042, 11.266], [2.605, 8.134, 6.556], [6.599, 0.377, 8.169], [6.583, 7.89, 6.098], [1.03, 4.054, 12.603], [3.064, 9.044, 19.161], [6.589, 5.574, 22.793], [1.67, 0.326, 20.987], [4.449, 3.742, 18.618], [2.781, 9.073, 21.269], [0.353, 5.618, 19.045], [9.447, 3.825, 20.789], [7.74, 1.782, 15.225], [1.858, 5.618, 17.633], [8.294, 8.97, 19.11], [9.757, 3.849, 18.6], [4.146, 2.076, 22.757], [1.97, 8.949, 17.337], [0.194, 0.323, 22.374], [4.2, 0.327, 20.793], [9.395, 2.076, 22.748], [2.784, 2.076, 21.278], [8.031, 5.574, 21.265], [9.394, 5.579, 22.744], [6.59, 9.069, 22.794], [5.549, 9.281, 18.598], [1.338, 2.074, 22.801], [5.445, 0.321, 22.378], [4.197, 3.823, 20.794], [0.373, 9.235, 18.626], [0.059, 8.262, 14.004], [6.916, 3.822, 20.986], [4.613, 7.341, 18.663], [5.444, 7.321, 22.372], [8.47, 3.67, 17.024], [5.445, 3.822, 22.379], [8.033, 2.073, 21.271], [6.103, 7.302, 17.138], [3.094, 5.531, 19.193], [1.667, 3.824, 20.988], [0.728, 7.233, 17.12], [7.825, 5.648, 15.371], [9.444, 7.323, 20.782], [6.917, 0.323, 20.984], [8.663, 7.754, 16.857], [2.974, 0.267, 17.183], [7.141, 2.086, 17.329], [0.192, 3.824, 22.377], [7.12, 9.117, 17.314], [2.781, 5.576, 21.271], [1.336, 5.577, 22.795], [9.448, 0.328, 20.786], [1.576, 10.388, 13.273], [4.195, 7.322, 20.787], [6.589, 2.07, 22.797], [4.202, 0.396, 18.709], [8.346, 2.161, 19.135], [0.308, 1.917, 18.243], [9.666, 0.351, 18.756], [5.929, 3.782, 17.036], [0.235, 3.589, 14.431], [0.578, 4.144, 17.065], [3.115, 2.132, 19.192], [0.192, 7.324, 22.369], [8.321, 0.328, 17.336], [1.664, 7.324, 20.977], [4.147, 9.072, 22.744], [8.031, 9.073, 21.263], [7.04, 5.466, 17.276], [5.598, 1.895, 18.643], [6.915, 7.323, 20.976], [1.338, 9.071, 22.794], [9.76, 7.377, 18.575], [9.396, 9.075, 22.739], [4.145, 5.577, 22.749], [2.316, 2.438, 12.959], [8.634, 3.755, 14.485], [3.919, 8.952, 12.746], [6.509, 0.506, 13.279], [3.234, 7.272, 17.228], [5.561, 5.516, 18.827], [5.943, 0.447, 16.248], [0.946, 9.897, 15.84], [8.642, 7.624, 14.591], [1.666, 2.33, 16.525], [8.351, 5.618, 18.87]]}, "structure_after_r2SCAN": {"cell_angstrom": [10.5, 10.5, 28.0], "elements": "O O Si O O O O Si Si O O Si O O O Si O O Si Si Si O O Si O O O Si O O Si Si O O O O O Si Si O O O Si Si O O Si O O Si O O O O O O O O O Si O Si Si O O O O Si Si O O Si Hf O O O Hf Hf O O O Hf O Hf O Hf Hf O O Hf Hf O O O O Hf O O O O Hf Hf O Hf Hf O O O O O O O O O Hf Hf Hf Hf O O O O O Hf O O Hf O O O O Hf O O O Hf Hf O O O Hf O O O Bi Bi O O O O O Bi Bi O", "tags": "1000101110101100011011011111001100111011010100010001010111100101000010001122121211112122222221222112121221121122111212221221111111121222112212211111111111", "positions_angstrom": [[9.636, 3.007, 9.613], [0.514, 7.755, 7.997], [7.578, 5.099, 6.036], [5.448, 2.96, 7.39], [10.451, 8.052, 11.094], [6.96, 9.418, 5.819], [7.952, 7.104, 11.383], [8.736, 3.6, 10.793], [2.572, 0.611, 9.333], [1.35, 4.02, 5.451], [3.265, 9.024, 14.441], [0.034, 3.964, 6.436], [1.251, 1.478, 9.027], [5.522, 7.559, 12.33], [3.249, 5.728, 5.682], [6.077, 6.374, 8.29], [7.47, 6.648, 5.462], [9.54, 6.37, 9.366], [0.637, 2.586, 10.008], [3.808, 7.034, 6.446], [5.846, 3.786, 10.825], [7.311, 3.911, 10.102], [5.039, 7.69, 5.617], [7.119, 1.399, 11.845], [1.459, 6.33, 12.44], [7.418, 0.437, 10.594], [5.81, 2.34, 11.613], [6.382, 6.571, 11.424], [6.71, 7.757, 7.723], [0.316, 5.029, 7.627], [8.029, -0.002, 9.158], [2.214, 1.611, 12.143], [4.504, 6.445, 7.82], [2.979, 3.756, 7.523], [0.69, 1.914, 11.55], [1.47, 3.922, 10.194], [9.604, 4.596, 11.717], [4.164, 3.02, 8.347], [9.08, 7.634, 10.282], [4.636, 4.05, 16.469], [4.05, 3.232, 5.199], [1.674, 6.461, 9.798], [5.555, 2.891, 5.784], [1.882, 9.982, 14.447], [9.461, 0.794, 8.63], [3.743, 1.508, 8.755], [9.966, 0.881, 7.1], [8.498, 8.947, 9.466], [0.534, 10.145, 6.788], [2.902, 4.169, 5.932], [2.411, 9.718, 8.527], [6.007, 6.477, 9.861], [6.595, 4.036, 5.272], [5.971, 5.032, 11.895], [0.008, 2.388, 6.824], [8.395, 2.391, 11.893], [8.4, 9.32, 14.681], [2.681, 8.381, 11.315], [2.848, 0.609, 10.958], [0.559, 6.25, 8.638], [9.084, 4.483, 5.87], [7.819, 0.345, 14.628], [1.488, 8.949, 7.441], [4.672, 3.805, 9.708], [8.576, 0.774, 6.29], [6.12, 1.372, 5.608], [6.996, 5.216, 7.571], [7.029, 0.372, 6.545], [1.46, 7.354, 11.18], [2.605, 8.134, 6.556], [6.599, 0.377, 8.169], [6.583, 7.89, 6.098], [1.271, 4.368, 12.206], [4.554, 9.024, 18.493], [8.117, 5.575, 22.147], [3.198, 0.327, 20.341], [5.925, 3.783, 18.006], [4.309, 9.074, 20.623], [1.856, 5.613, 18.417], [10.975, 3.826, 20.142], [8.786, 1.624, 14.785], [3.291, 5.631, 16.961], [9.82, 8.95, 18.5], [11.232, 3.86, 17.971], [5.675, 2.077, 22.111], [3.39, 8.92, 16.763], [1.723, 0.324, 21.728], [5.728, 0.328, 20.147], [10.924, 2.077, 22.102], [4.312, 2.077, 20.632], [9.559, 5.574, 20.619], [10.922, 5.58, 22.098], [8.119, 9.07, 22.147], [7.046, 9.215, 18.246], [2.866, 2.075, 22.155], [6.974, 0.321, 21.732], [5.726, 3.824, 20.148], [1.888, 9.102, 18.218], [0.668, 9.267, 13.726], [8.445, 3.822, 20.34], [5.99, 7.324, 18.062], [6.972, 7.322, 21.725], [9.798, 3.767, 16.53], [6.973, 3.823, 21.733], [9.561, 2.074, 20.624], [7.456, 7.321, 16.65], [4.565, 5.583, 18.537], [3.196, 3.825, 20.341], [2.114, 7.246, 16.457], [8.736, 5.769, 14.824], [10.973, 7.324, 20.136], [8.445, 0.323, 20.337], [9.992, 7.646, 16.279], [4.481, 0.137, 16.494], [8.602, 2.112, 16.903], [1.72, 3.825, 21.73], [8.518, 9.062, 16.9], [4.309, 5.577, 20.625], [2.865, 5.577, 22.149], [10.977, 0.329, 20.14], [2.317, 11.283, 13.537], [5.723, 7.322, 20.141], [8.118, 2.071, 22.151], [5.788, 0.351, 17.999], [9.879, 2.139, 18.518], [1.817, 1.992, 17.878], [11.221, 0.277, 18.025], [7.344, 3.775, 16.461], [0.487, 3.791, 13.873], [2.037, 4.121, 16.408], [4.547, 2.1, 18.395], [1.72, 7.324, 21.722], [9.653, 0.304, 16.806], [3.192, 7.325, 20.33], [5.676, 9.073, 22.097], [9.559, 9.074, 20.617], [8.443, 5.503, 16.821], [7.08, 1.966, 18.21], [8.443, 7.324, 20.33], [2.867, 9.072, 22.147], [11.235, 7.347, 17.986], [10.924, 9.075, 22.092], [5.674, 5.577, 22.102], [2.85, 3.07, 12.41], [8.942, 3.824, 13.962], [4.21, 9.164, 12.46], [6.949, 0.545, 13.229], [4.65, 7.277, 16.547], [7.034, 5.51, 18.303], [7.112, 0.372, 16.119], [1.775, 10.354, 16.031], [9.743, 7.646, 14.08], [3.306, 2.258, 16.312], [9.835, 5.663, 18.346]]}, "run_times": ["melt and quench of 2 cells with the learned potential PET-MAD, 64 runs (154 atoms): 1,754 to 5,091 s each on 4 vCPUs (AMD EPYC, Intel Xeon).", "r²SCAN relaxation, 128 runs (154 atoms): 95 to 1,143 s each on 16 vCPUs (AMD EPYC, Intel Xeon).", "HSE06 single point, 4 runs (154 atoms): 344 to 1,081 s each on 16 vCPUs (AMD EPYC, Intel Xeon)."]}